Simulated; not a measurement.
{"formula": "(HNO3)(XeF2)", "space_group": "Pnma", "property": "relaxed structure and formation energy", "method": {"name": "r²SCAN+rVV10", "program": "dft", "known_error": "On molecular and organic crystals with hydrogen in our tests, none with a Hubbard U, it put 14 formation energies 0.1 eV per atom below their measured enthalpies, and made volumes 5% too small, on average. Its competing phases and elements may have used any of our builds. Put on one zero, their energies agreed within 0.13 meV per atom in nine of ten, but about one magnetic run in fifty ended in another state."}, "notes": ["The values with spin–orbit coupling rest on a further run, with no atom moved. All the others leave it out.", "The hull is built from a list of measured and predicted phases of these elements, in the same method. Most of those were relaxed by a learned potential and then loosely by DFT, which in a few left the potential's cell as it was.", "The cohesive energy is relative to free atoms, and not to free molecules.", "A label such as O1 counts that element's sites, in the structure's order.", "Our list of phases has no other structure of this formula, so none was compared.", "In a crystal of molecules, the gap in r²SCAN+rVV10 was typically 35 to 45% narrower than by G₀W₀ in our tests."], "values": {"formation_energy_eV_per_atom": -0.58, "energy_above_hull_meV_per_atom": 136, "cohesive_energy_eV_per_atom": 2.76, "band_gap_eV": 3.27, "gap_is_direct": false, "least_direct_gap_eV": 3.31, "density_g_per_cm3": 3.46, "volume_Å3_per_atom": 13.93, "magnetic_order": "none", "formation_energy_with_spin_orbit_eV_per_atom": -0.588, "band_gap_with_spin_orbit_eV": 3.28, "least_direct_gap_with_spin_orbit_eV": 3.29, "dimensions_of_bonding": 0, "is_polar": false, "nearest_neighbours_Å": {"H–O": 0.99, "N–O": 1.2, "H–F": 1.67, "Xe–F": 1.99}, "neighbours": {"Xe": "2 F at 1.99 and 2.07 Å (179° apart)", "N": "3 O (1 at 1.20, 1 at 1.22 and 1 at 1.37 Å, the nearest two 128° apart)", "H": "1 O at 0.99 Å, facing 1 F at 1.67 Å (O–H···F 179°)", "O1 and O3": "1 N at 1.20 to 1.22 Å", "O2": "1 H at 0.99 Å and 1 N at 1.37 Å", "F1": "1 Xe at 1.99 Å", "F2": "1 H at 1.67 Å (bonded to another atom) and 1 Xe at 2.07 Å"}, "lowest_mixture_of_other_formulas": [{"formula": "NO2F", "space_group": "Cc", "share_of_atoms": 0.5, "formation_energy_eV_per_atom": -0.532, "structure_is_by_analogy": true}, {"formula": "HF", "space_group": "Cmc2_1", "share_of_atoms": 0.25, "formation_energy_eV_per_atom": -1.678, "structure_is_from": "our own calculations"}, {"formula": "O2", "space_group": "C2/m", "share_of_atoms": 0.125, "formation_energy_eV_per_atom": -0.068, "structure_is_from": "the Materials Project"}, {"formula": "Xe", "space_group": "P6_3/mmc", "share_of_atoms": 0.125, "formation_energy_eV_per_atom": -0.171, "structure_is_from": "the Materials Project"}], "energy_above_that_mixture_meV_per_atom": 136}, "structure": {"cell": {"a": 17.206, "b": 5.517, "c": 4.696}, "sites": [["Xe", "4c", 0.0832, 0.25, 0.2192], ["N", "4c", 0.3252, 0.25, 0.1868], ["H", "4c", 0.2573, 0.25, 0.5026], ["O", "4c", 0.2673, 0.25, 0.0388], ["O", "4c", 0.3146, 0.25, 0.4751], ["O", "4c", 0.3922, 0.25, 0.1116], ["F", "4c", 0.0103, 0.25, 0.8914], ["F", "4c", 0.1612, 0.25, 0.5537]], "relaxed_in": "r²SCAN+rVV10", "before_relaxation": {"source": "a measured one from the Crystallography Open Database", "space_group": "Pnma", "cell": {"a": 17.354, "b": 5.654, "c": 4.766}, "sites": [["Xe", "4c", 0.0842, 0.25, 0.2038], ["N", "4c", 0.3261, 0.25, 0.1697], ["H", "4c", 0.2678, 0.25, 0.479], ["O", "4c", 0.2688, 0.25, 0.0228], ["O", "4c", 0.3153, 0.25, 0.454], ["O", "4c", 0.3927, 0.25, 0.0972], ["F", "4c", 0.0113, 0.25, 0.8862], ["F", "4c", 0.1616, 0.25, 0.5289]]}}, "measured": ["Measured at 113 K: a = 17.354 Å, b = 5.654 Å and c = 4.766 Å (Journal of the American Chemical Society, 2010; COD 4103156). The relaxed volume is 4.7% smaller. In the measured cell, the relaxed fractional coordinates put every atom but H within 0.12 Å of its measured place, and every H within 0.22 Å. A measured place of H is often rough, above all where it was found with X-rays, which hardly see H and put it too near the atom that it is bonded to."], "notes_on_the_results": {"notes": ["DFT reaches this structure both by itself and after a learned potential has taken the relaxation's first steps. No distortion of lower symmetry was looked for, except any that an order of spins or orbitals brings, so the crystal may be unstable against one.", "The strongest bonds, judged by their lengths, form separate HNO₃ and XeF₂ groups, and the shortest contact between those is H–F at 1.67 Å. Between atoms other than H it is O–F at 2.66 Å.", "The formation energy is relative to Xe atoms, N₂ molecules, H₂ molecules, O₂ molecules and F₂ molecules.", "The relaxed crystal is itself among the listed phases, one from the Materials Project, and the Materials Project or the COD lists a sample in its space group.", "No moments survive from a start with parallel spins.", "The band gap is indirect, from the zone-boundary point k = (0, 0.5, 0.5) to the zone-boundary point k = (0.5, 0, 0.5). The least direct gap lies at the zone-boundary point k = (0, 0, 0.5). Here k is in the reciprocal axes of the conventional cell."]}, "run_times": {"relaxation_and_ground_state": ["The learned potential PET-MAD, first guess at the structure, which DFT may not use (32 atoms): 16 s on 4 vCPUs (Intel Xeon).", "r²SCAN+rVV10 single point, 2 runs (32 atoms, 18 k-points, spin-polarised): 19 to 24 s each on 4 vCPUs.", "r²SCAN+rVV10 relaxation, 4 runs (32 atoms): from 17 s (16 k-points, 3 steps) to 65 s (18 k-points, 10 steps) on 4 vCPUs, summing to 2.4 min.", "r²SCAN+rVV10 single point with band energies, 3 runs (32 atoms, 24 k-points): from 7 s (bands at 19 k-points) to 19 s (bands at 37 k-points) on 16 vCPUs, summing to 41 s.", "r²SCAN+rVV10 single point (32 atoms, 16 k-points): 16 s on 4 vCPUs (Intel Xeon).", "r²SCAN+rVV10+SOC single point with band energies (32 atoms, 16 k-points, bands at 13 k-points): 58 s on 16 vCPUs (Intel Xeon).", "Together these used 41 vCPU-minutes."]}}